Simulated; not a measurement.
{"formula": "ZnGa2O4", "space_group": "Imma", "property": "point defect", "of": {"defect": "interstitial Zn"}, "method": {"name": "r²SCAN supercell at one k-point, searched from several starting structures in PBEsol, relaxed in VASP, given its energies by single points in our DFT code, corrected for its size, and set against HSE06's band edges", "program": "VASP 6.6.1 for the supercells' structures, with our DFT code for their energies, our DFT code for the band edges and the permittivity, and pydefect 0.10.1 for the correction", "known_error": "This sort of defect wasn't checked systematically, but donors' levels deeper than 0.1 eV were 0.4 eV from measured ones on average, and anion vacancies' 0.6 eV; formation energies were 0.5 eV off for Schottky and Frenkel pairs, nearly all in halides, and a like calculation of neutral oxygen vacancies was 0.8 eV off. All those tests but the oxygen vacancies' had VASP's energies for the supercells, and not our DFT code's. The cells weren't relaxed again in our DFT code, which would usually change the energies only slightly."}, "notes": ["Charges from +2 to 0 were calculated, in a supercell of 84 atoms whose images lie 10.2 Å apart. There, at one mean-value k-point, away from Γ, VASP relaxed six defect structures with PBEsol, and then, with r²SCAN, the best at each charge that the defect held. A relaxation stops, often at its first step in the second functional, once it is predicted to gain under 4 meV more in the first or 8 meV in the second, and that gain is counted. One that runs out of steps may have up to 50 meV left. The size correction (after Kumagai and Oba) uses a static permittivity of 10.8 to 11.9 by axis.", "Only its likeliest places were calculated, so a lower one may have been missed. Only the nearest neighbours are listed, so longer bonds may be left out. HSE06 often makes so wide a gap too narrow, by a few tenths of an eV or, in the widest, by over 2 eV, so levels may lie further from one edge or both than is given, and one just inside the true gap may be missed. The edges' error also passes into the formation energies of charged states, and of those with a shallow or localised carrier.", "The remaining notes are on the crystal's structure and ground state.", "The gap of an oxide of Zn, Cd, In or tetravalent Sn in r²SCAN is often half the real one."], "caution": "Some of these results are doubtful; see the notes after them.", "values": {"host_band_gap_eV": 3.36, "stable_charges": [2, 1, 0], "further_charges_may_be_stable": true, "transition_levels": [{"charges": "+2/+1", "above_valence_band_eV": 3.25, "below_conduction_band_eV": 0.11, "kind": "shallow donor"}, {"charges": "+1/0", "above_valence_band_eV": 3.34, "below_conduction_band_eV": 0.03, "kind": "shallow donor"}], "formation_energy_with_fermi_level_at_valence_band_top_eV": {"+2": -2.06, "+1": 1.19, "0": 4.53}, "formation_energy_with_fermi_level_in_mid_gap_eV": 1.3, "growth_for_these_energies": {"favours_the_defect": "most", "chemical_potentials_from_elements_at_0_K_eV": {"Zn": 0.0}, "in_equilibrium_with": ["elemental Zn"]}, "opposite_growth": {"chemical_potentials_from_elements_at_0_K_eV": {"Zn": -2.17}, "in_equilibrium_with": ["O₂ gas at 1000 K and 1 bar", "solid ZnO from the Materials Project"], "adds_to_formation_energy_eV": 2.17}}, "structure": {"cell": {"a": 5.811, "b": 5.934, "c": 8.328}, "sites": [["Zn", "4c", 0.25, 0.25, 0.25], ["Ga", "4a", 0, 0, 0], ["Ga", "4e", 0, 0.25, 0.6347], ["O", "8h", 0, 0.005, 0.2354], ["O", "8i", 0.2352, 0.25, 0.9979]], "relaxed_in": "r²SCAN", "starting_structure": "a guess, made by putting other elements into another crystal's structure, and relaxing or resizing it with learned potentials"}, "ground_state": {"method": "r²SCAN", "program": "our DFT code", "energy_above_hull_meV_per_atom": 57, "magnetic_order": "none"}, "notes_on_the_results": {"notes": ["Aligned by the mean electrostatic potential, HSE06's valence-band top lies 0.99 eV below r²SCAN's, and its conduction-band bottom 0.32 eV above r²SCAN's, whose gap is 2.06 eV with the supercell's settings. Unless it is said below, a deep level stays put while those edges move, so its depth changes by that edge's shift.", "The formation energies and levels are from single points in our DFT code with r²SCAN, at the same k-point, on the structures that VASP relaxed: the perfect cell's and the defect's at a charge of +2, and also as the trapped electron distorts it. The elements' energies are our DFT code's too, as the chemical potentials are. The structures, the spins, the orbitals that decide which states count and the band masses are VASP's. So are r²SCAN's own gap and band edges above.", "The level (+2/+1) is shallow: no deeper state of its electron was found by a search that began in PBEsol, and a hydrogen-like model with a calculated band mass of 0.26 free-electron masses binds it by roughly 0.11 eV. The level (+1/0) is shallow: no deeper state of its electron was found by a search that began in PBEsol, and a hydrogen-like model with a calculated band mass of 0.26 free-electron masses binds it by roughly 0.027 eV.", "At a charge of +2, it has 4 O at 1.91 Å.", "These energies put the crystal 3 meV per atom above its competing phases of other formulas, which is within the functional's error, so it is taken as level with them, which narrows the chemical potentials' range or fixes them.", "No run was made at a negative charge, since the search stops where PBEsol shows no level of the defect's own for more electrons, so such a state isn't ruled out.", "O₂ is taken as no richer than at 1000 K and 1 bar, and all else is at 0 K. With the Fermi level less than 1.03 eV above the valence-band top its energy is below zero, so it would form until it had pushed the Fermi level back.", "The remaining notes are on the crystal's structure and ground state.", "The crystal lies 57 meV per atom above another structure of this formula, one from the Materials Project in space group Fd-3m."]}, "run_times": {"this_property": ["Our DFT code, r²SCAN single point (14 atoms, 4×4×4 k-mesh): 8 s on 4 vCPUs (AMD EPYC).", "Our DFT code, HSE06 single point (14 atoms, 4×4×4 k-mesh): 16 s on 16 vCPUs (AMD EPYC).", "Our DFT code, r²SCAN single point with band energies (14 atoms, 5×5×5 k-mesh, bands at 4 k-points): 12 s on 4 vCPUs (AMD EPYC).", "Our DFT code, r²SCAN DFPT Γ-point phonons, permittivity and Born charges with their ground state (14 atoms, 5×5×5 k-mesh, further k-points of its own for the field's response): 43 s on 16 vCPUs (AMD EPYC).", "pydefect, finite-size charge corrections, 9 runs: 2 to 4 s each on 4 vCPUs, summing to 22 s.", "Our DFT code, r²SCAN single point, 3 runs (1 k-point): from 15 s (84 atoms) to 34 s (85 atoms, charged cell) on 4 vCPUs (Intel Xeon), summing to 82 s.", "Our DFT code, r²SCAN single point with band energies (14 atoms, 5×5×5 k-mesh, bands at 16 k-points): 15 s on 4 vCPUs (Intel Xeon).", "Its runs, timed or not, include those on the perfect crystal, and any on an element, but not those behind its hull of competing phases."]}}